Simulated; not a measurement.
{"formula": "KNa2BS3", "space_group": "Pmmn", "property": "spin–orbit splittings at the band edges", "method": {"name": "r²SCAN with spin–orbit coupling", "program": "dft", "known_error": "In our tests on 11 semiconductors with no atom heavier than tellurium, r²SCAN's split-off energies were typically 5% under the measured ones (in Carrier and Wei, arXiv:cond-mat/0403409), while its gaps are usually too narrow, and its spin splittings have had only one test against measurement (Sakano et al., arXiv:1205.3005)."}, "notes": ["The bands, and so the gap, were made self-consistent with spin–orbit coupling, with no atom moved.", "The crystal has an inversion, which with time reversal keeps every level twofold, so no band's spins are split.", "Coordinates of k are in the reciprocal axes of the conventional cell.", "The remaining notes are on the crystal's structure and ground state.", "The gap in r²SCAN+rVV10 is typically 20 to 30% too narrow, by our tests."], "structure": {"origin_choice": 2, "cell": {"a": 6.79, "b": 7.239, "c": 6.785}, "sites": [["K", "2a", 0.25, 0.25, 0.0513], ["Na", "4e", 0.25, 0.5324, 0.6134], ["B", "2b", 0.25, 0.75, 0.2135], ["S", "2b", 0.25, 0.75, 0.9461], ["S", "4f", 0.5194, 0.25, 0.6467]], "relaxed_in": "r²SCAN+rVV10", "starting_structure": "a calculated one, made by putting other elements into a structure from the Materials Project or the Crystallography Open Database and relaxing it with the learned potential PET-OMat"}, "values": {"r²SCAN_gap_without_the_coupling_eV": 2.88, "r²SCAN_gap_with_the_coupling_eV": 2.88, "valence_top_at": "zone-boundary point k = (0, 0, 0.5)", "conduction_bottom_at": "near k = (0, 0.25, 0)", "valence_spin_splitting_meV": 0, "valence_spin_splitting_coefficient_α_eV_Å": 0, "conduction_spin_splitting_meV": 0, "conduction_spin_splitting_coefficient_α_eV_Å": 0}, "ground_state": {"method": "r²SCAN+rVV10", "program": "dft", "energy_above_hull_meV_per_atom": 34, "magnetic_order": "none"}, "notes_on_the_results": {"notes": ["Without the coupling, neither edge is a threefold level that lies clear of the other bands, so no split-off energy is given."]}, "run_times": {"this_property": ["r²SCAN single point, 2 runs (14 atoms): 9 s (36 k-points) and 43 s (108 k-points) on 4 vCPUs (Intel Xeon).", "r²SCAN single point with band energies (14 atoms, 36 k-points, bands at 67 k-points): 15 s on 16 vCPUs (Intel Xeon).", "r²SCAN single point with band energies, 3 runs (14 atoms, 36 k-points): from 10 s (bands at 6 k-points) to 41 s (bands at 27 k-points) on 4 vCPUs (Intel Xeon), summing to 69 s.", "r²SCAN+SOC single point with band energies (14 atoms, 36 k-points, with a search for the band edges over many further k-points): 9 s on 16 vCPUs (Intel Xeon).", "Together these used 14 vCPU-minutes."]}}